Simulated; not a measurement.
{"property": "migration barrier, by several methods", "host": "SrTiO3", "host_structure": "tetragonal", "defect": "interstitial Cu", "charge": 2, "unpaired_electrons": 1, "definition": "The highest point of the lowest path that was found on which the guest can travel without end in at least one direction, counted from the defect's lowest form (a form is a relaxed local minimum), at a fixed charge and spin. As for diffusion in equilibrium, the path needn't pass through that form, though a guest that starts there has to get out of it first. The guest may take a host atom's site while that atom stays beside it (within 3.3 Å for the lowest form, unless the path has a lower one, and about 4.7 Å on the way, or 0.3 Å more in the larger cell). It leaves out the energy to form the defect, and any trapping at others. That path is r²SCAN's, for travel in all three dimensions, to within about 0.05 eV. A rough first look in r²SCAN tried the charges +2, +1 and 0, and set aside 0, for which it had no lowest form that held its carriers. This one was taken as the lowest of the rest over part of the gap. It needn't be the stable one at a given Fermi level.", "in_every_method": "The structures are r²SCAN's, in fixed supercells on the host's r²SCAN lattice, and the other methods' values are at those. A method shares the doubts of those that it builds on. There is no zero-point, thermal or spin–orbit term, and the two functionals have no added dispersion term. The number of unpaired electrons is held. A charged cell has a uniform background, and no correction, which would nearly cancel in a barrier.", "check_against_measurements": "The only measured barriers of interstitials in oxides were of H, Li and He in TiO₂, SnO₂ and In₂O₃. The methods agreed far better with each other than with those. The search can miss a lower form or path, which no later method would mend, and a measured barrier can include trapping or be along a harder direction.", "methods": [{"method": "r²SCAN", "program": "dft", "how": "Plane-wave PAW DFT, on the host's r²SCAN lattice, with the supercell fixed and all atoms free. Forms were relaxed from many starts and joined by climbing-image elastic bands, in r²SCAN at 420 eV, in 80 sites with one mean-value k-point. The search then went on from its low forms and hops in 270 sites with one mean-value k-point. In all it took 131 relaxations and 99 bands in r²SCAN. r²SCAN's barrier is from single points on the deciding structures, at 520 eV with 2×2×2 k-points. Those runs were made earlier, and aren't among the times below.", "known_error": "It missed 5 measured barriers in oxides by 0.42 eV on average (at worst 1.16 too low).", "barrier_eV": 1.81}, {"method": "HSE06", "program": "dft", "how": "r²SCAN's value, plus the change from r²SCAN to HSE06 in self-consistent single points, in 80 sites at 520 eV with one mean-value k-point.", "known_error": "It missed 5 measured barriers in oxides by 0.44 eV on average (at worst 1.17 too low).", "barrier_eV": 1.94}, {"method": "RPA+ on r²SCAN's orbitals", "program": "dft", "how": "r²SCAN's value, plus the change from r²SCAN to exact exchange with random-phase correlation and a local short-range correction, evaluated once on r²SCAN's orbitals. That is for the whole cell of 80 sites at 500 eV, without the cores' correlation, at the one k-point (½, ½, 0).", "known_error": "It missed 5 measured barriers in oxides by 0.47 eV on average (at worst 1.16 too low). Another k-point moved its change by up to 0.24 eV in a test with a small gap, and by 0.03 or less in four others.", "barrier_eV": 1.87, "each_run_with_its_scf": ["22.4 minutes on 32 vCPUs, with 26 GiB", "26.4 minutes on 32 vCPUs, with 26 GiB"]}, {"method": "RPA+ on HSE06's orbitals", "program": "dft", "how": "HSE06's value, plus the change from HSE06 to exact exchange with random-phase correlation and a local short-range correction, evaluated once on HSE06's orbitals. That is for the whole cell of 80 sites at 500 eV, without the cores' correlation, at the one k-point (½, ½, 0).", "known_error": "It missed 5 measured barriers in oxides by 0.47 eV on average (at worst 1.16 too low). Other k-points moved its change by up to 0.05 eV in five hops in Si and Ge.", "barrier_eV": 1.95, "each_run_with_its_scf": ["35.1 minutes on 32 vCPUs, with 36 GiB", "30.3 minutes on 32 vCPUs, with 36 GiB"]}, {"method": "CCSD(T) embedded in RPA+", "program": "dft", "how": "The value in RPA+ on HSE06's orbitals, plus the change when coupled cluster with singles, doubles and perturbative triples replaces it for 57 electrons on and around 1 Cu and 5 O, in the same cell and at the same k-point. It keeps about 8 to 11 virtual natural orbitals for each occupied one, with an MP2 correction for more. The rest of the crystal stays in RPA+.", "known_error": "It missed 5 measured barriers in oxides by 0.46 eV on average (at worst 1.13 too low). A larger region or more virtual orbitals moved it by up to 0.03 eV in five simple closed-shell hops.", "barrier_eV": 1.98, "each_run_with_its_scf_and_rpa": ["107.8 minutes on 60 vCPUs, with 89 GiB", "86.4 minutes on 60 vCPUs, with 94 GiB"]}], "warnings_in_those_runs": {"correlation_precision": "With these settings, the correlated method runs partly below double precision."}, "structures": {"about": "r²SCAN's places in the smaller cell, in Å, of the atoms near the change, at the minimum and then at the saddle, where like atoms are paired by nearness. The saddle needn't lie beside the minimum, so the arrows needn't show a single hop, and an atom's periodic image may be nearer to the guest than the place that is shown. A star marks CCSD(T)'s region.", "unit_cell_ang": [[5.518, 0.0, 0.0], [0.0, 5.518, 0.0], [0.0, 0.0, 7.827]], "supercell_ang": [[-11.036, 0.0, 0.0], [0.0, 11.036, 0.0], [5.518, -5.518, -7.827]], "atoms": ["Cu* 0.00 0.00 0.00 → 0.73 -0.77 -0.85", "O* 1.35 -1.35 0.04 → 1.77 -1.69 0.35", "O* -1.36 -1.34 0.00 → -1.16 -1.15 0.00", "O* 1.34 1.36 -0.07 → 1.13 0.98 -0.09", "O* -1.35 1.35 -0.14 → -1.55 1.57 -0.15", "O* 0.01 -2.65 -2.00 → 0.24 -2.37 -1.85", "O 2.71 -0.05 -2.01 → 2.61 -0.18 -1.95", "Sr -0.03 0.03 -2.48 → -0.43 0.47 -2.37", "Ti -0.03 -2.81 0.07 → -0.03 -2.92 0.15", "Sr -0.05 0.06 2.51 → -0.03 0.03 2.07", "Ti 2.81 0.04 0.08 → 2.90 0.04 0.18", "Ti -2.86 0.04 0.08 → -2.75 0.03 0.04", "Ti -0.03 2.86 0.08 → -0.09 2.80 0.04", "Sr 2.71 -2.70 -1.93 → 2.80 -2.78 -1.90", "O -0.05 2.66 1.95 → -0.03 2.66 1.93"]}, "run_times": ["r²SCAN single point, in the DFT code, 2 runs (81 atoms): 17 to 20 s each on 16 vCPUs (AMD EPYC).", "HSE06 single point, in the DFT code, 2 runs (81 atoms): 98 to 165 s each on 16 vCPUs (AMD EPYC).", "RPA+ single point on r²SCAN's orbitals, in the DFT code, 2 runs (81 atoms): 1,343 to 1,583 s each on 32 vCPUs (AMD EPYC).", "RPA+ single point on HSE06's orbitals, in the DFT code, 2 runs (81 atoms): 1,818 to 2,105 s each on 32 vCPUs (AMD EPYC).", "CCSD(T) within RPA+ single point on HSE06's orbitals, in the DFT code, 2 runs (81 atoms): 5,187 to 6,470 s each on 60 vCPUs (Intel Xeon)."]}